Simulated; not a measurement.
{"formula": "ScTa2NbC4", "space_group": "P2/m", "property": "Bader charges", "method": {"name": "r²SCAN, with Bader's analysis of the density", "program": "our DFT code", "known_error": "In our tests on over 100 crystals, our DFT code's and VASP's mean charges of an element differed by 0.01 e in the median, and by about 0.3 e at most, in perchlorates, where our DFT code's match a calculation with all the electrons."}, "notes": ["A Bader charge is not an oxidation state: in a salt it's usually smaller, and in an alloy it also counts how the atoms share the space.", "Our own script averages the atoms' charges, and gives any maximum of the density on a bond between two like atoms of a non-metal or metalloid to those atoms.", "Electrons between the atoms, as in an electride, count as an atom's unless the density has a maximum there.", "The values leave out spin–orbit coupling."], "values": {"mean_charges_e": {"Sc": 1.71, "Ta": 2.06, "Nb": 1.87, "C": -1.92}, "mean_basin_volumes_Å3": {"Sc": 8.6, "Ta": 10.8, "Nb": 11.1, "C": 12.4}}, "structure": {"cell": {"a": 5.508, "b": 3.175, "c": 5.506, "beta": 109.22}, "sites": [["Sc", "1a", 0, 0, 0], ["Ta", "1e", 0.5, 0.5, 0], ["Ta", "1g", 0.5, 0, 0.5], ["Nb", "1f", 0, 0.5, 0.5], ["C", "2m", 0.2558, 0, 0.7491], ["C", "2n", 0.2602, 0.5, 0.2577]], "relaxed_in": "r²SCAN", "starting_structure": "a calculated one from the Alexandria database"}, "ground_state": {"method": "r²SCAN", "program": "our DFT code", "energy_above_hull_meV_per_atom": 1, "magnetic_order": "none"}, "run_times": {"this_property": ["Our DFT code, r²SCAN single point with Bader charges (8 atoms, 960 k-points): 9 s on 16 vCPUs (AMD EPYC)."]}}